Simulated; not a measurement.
{"formula": "Na4MnSbO6", "space_group": "P1", "property": "magnetocrystalline anisotropy and orbital moments", "method": {"name": "r²SCAN with spin–orbit coupling, in the projected form, by second variation", "program": "dft", "known_error": "Our tests hardly cover such a crystal, and so don't give its error. r²SCAN has no unique form for spins that can tilt. On 60 random magnets with small cells, in the DFT code but with older PAW data and coarser k-meshes, the spin–orbit part in its multicollinear form, which we trust less, differed from the projected form's by a median of 21%, and had the other sign for 6. In the projected form, second variation came within 10% of self-consistent runs for 56 of the 58 of those that had both."}, "notes": ["These values belong to the calculated collinear order, which may well not be the real one, and another order would have others.", "The anisotropy field is 2K/M, the magnetic hardness is √(K/μ₀M²), and the bound on the energy product is for a coercivity as large as that field.", "None of the insulators with first-row d³ or high-spin d⁵ ions that we set against measurement had a measured anisotropy over 0.3 meV per magnetic atom. Where the calculated one was larger, PBE and r²SCAN have differed by as much as a factor of two or three.", "The anisotropy is for 0 K, and includes the dipolar energy. We haven't tested the orbital moments against measurements.", "An element's sites are numbered as they come in the structure.", "The remaining notes are on the crystal's structure and ground state.", "In our tests on oxides, the gap in r²SCAN with a U missed measured ones by 0.5 eV on average, and was about as often too wide as too narrow.", "r²SCAN+U can choose the wrong magnetic order, or give one to a crystal that really has none."], "caution": "Some of these results are doubtful; see the notes after them.", "values": {"anisotropy_constant_MJ_per_m3": 0.78, "anisotropy_energy_meV_per_magnetic_atom": 0.66, "easy_axis": "[−0.78 1 −0.64]", "hard_axis": "[1 0.93 −0.05]", "direction_is_clear_of_the_known_error": null, "anisotropy_field_T": 5.7, "magnetic_hardness_parameter": 2.91, "bound_on_the_energy_product_kJ_per_m3": 23, "spin_magnetisation_T": 0.34, "orbital_moments_μB": {"spins along [−0.78 1 −0.64]": {"Mn": -0.022}, "spins along [−0.75 0.47 1]": {"Mn": -0.002}}}, "structure": {"cell": {"a": 5.379, "b": 5.383, "c": 5.673, "alpha": 71.73, "beta": 80.33, "gamma": 61.81}, "sites": [["Na", "1a", 0, 0, 0], ["Na", "1a", 0.0079, 0.4928, 0.4991], ["Na", "1a", 0.3116, 0.8399, 0.5039], ["Na", "1a", 0.6786, 0.1569, 0.4914], ["Mn", "1a", 0.3388, 0.3355, 0.9994], ["Sb", "1a", 0.6709, 0.6727, 0.9985], ["O", "1a", -0.0001, 0.3085, 0.1943], ["O", "1a", 0.3745, 0.5546, 0.2025], ["O", "1a", 0.3755, 0.0673, 0.8034], ["O", "1a", 0.6253, 0.444, 0.7968], ["O", "1a", 0.649, 0.8948, 0.2243], ["O", "1a", 0.9732, 0.729, 0.7734]], "relaxed_in": "r²SCAN+U (U = 1.7 eV on Mn)", "starting_structure": "a guess, made by putting other elements into another crystal's structure, and relaxing or resizing it with learned potentials"}, "ground_state": {"method": "r²SCAN+U", "program": "dft", "energy_above_hull_meV_per_atom": 6, "magnetic_order": "ferromagnetic", "kind_of_order_is_decided_in_this_method": false}, "notes_on_the_results": {"notes": ["These values may be far off, even in sign, since it is an insulator whose Mn has 4 of one spin's d orbitals, and none of the other's, over 80% full.", "Spin–orbit coupling is added to the collinear state by second variation. In r²SCAN the spin moments within atomic spheres are Mn 3.34, O5 0.06, O6 0.06 μB. This calculation leaves out the U, so its moments and gap differ from the ground state's. Without spin–orbit coupling, and on a rough k-mesh, the gap is about 1.1 eV.", "The easiest direction comes out as [−0.78 1 −0.64]. Spins along [−0.75 0.47 1] cost 0.66 meV per magnetic atom more, and along [1 0.93 −0.05], the hardest, 0.70. The barrier between the first two is K = 0.78 MJ/m³.", "In meV per magnetic atom, the energy along [−0.75 0.47 1] less that along [−0.78 1 −0.64] is made of +0.66 from spin–orbit coupling in second variation and +0.00 from the dipolar fields between the atoms (without a sample's shape). Half the change in each element's spin–orbit energy is Na +0.00, Mn +0.69, Sb +0.00, O −0.03. That splits what two elements cause together equally between them, and would add up to the first part if second order were exact.", "Orbital moments are means over a site's atoms, projected on orthogonalised (Löwdin) atomic orbitals, in second variation, and positive where parallel to the atom's spin.", "The dipolar part is summed over the spin density of the run without spin–orbit coupling. It leaves out each atom's field on itself, taking an atom to be all the points that lie nearest to it. With touching spheres as the atoms, it would be +0.02 meV per magnetic atom, in place of +0.00.", "In its projected form, r²SCAN sees the spin density only along the direction that is being tested, so a tilt of the spins away from that direction has no exchange field.", "The finest k-mesh has 640 points, with a smearing of 0.05 eV. The directions are compared by their free energies at that smearing. The PAW data and the cutoff, of 594 eV, are the defaults of the DFT code.", "The remaining notes are on the crystal's structure and ground state.", "The magnetic order is undecided, since the lowest states are too close to rank with confidence.", "The gap depends on the order: in r²SCAN+U and on the same k-points, another state, with opposed spins and no net moment, has a gap that is 0.18 eV wider."]}, "run_times": {"this_property": ["r²SCAN single point (12 atoms, 80 k-points, spin-polarised): 24 s on 4 vCPUs (Intel Xeon).", "NumPy and SciPy, dipolar sum over the spin density: 6 s on 4 vCPUs (Intel Xeon).", "r²SCAN single point with force-theorem magnetic anisotropy, continued from the converged state (12 atoms, 80 k-points, 640-point k-mesh for the non-self-consistent bands, spin-polarised): 4.0 min on 4 vCPUs (Intel Xeon).", "Together these used 18 vCPU-minutes."]}}